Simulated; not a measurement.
{"formula": "Hf3Au4Si2", "space_group": "P-62m", "property": "electric field gradients and quadrupole couplings", "method": {"name": "r²SCAN", "program": "dft", "known_error": "These runs use's own PAW data, which differ from the ground state's."}, "notes": ["The gradients are for atoms at rest. Vzz is the tensor's principal value of largest size. A coupling is the size of eQVzz/h, for the isotope's tabulated quadrupole moment Q (Stone, IAEA, INDC(NDS)-0833, 2021). A site's number counts its element's sites in the structure's order.", "Spin–orbit coupling is left out, which can move the gradients at and beside Hf and Au. In our tests it moved some heavy elements' by next to nothing, and Bi's in Bi₂Se₃ by over half."], "caution": "Some of these results are doubtful; see the notes after them.", "values": {"sites": {"Hf": {"Vzz_1e21_V_per_m2": 5.47, "asymmetry": 0.98, "isotope": "177Hf", "quadrupole_coupling_size_MHz": 446, "highest_NQR_line_MHz": 85.7}, "Au1": {"Vzz_1e21_V_per_m2": -18.1, "asymmetry": 0.0, "Vzz_axis": "along c", "isotope": "197Au", "quadrupole_coupling_size_MHz": 240, "highest_NQR_line_MHz": 120}, "Au2": {"Vzz_1e21_V_per_m2": -13.1, "asymmetry": 0.8, "Vzz_axis": "along c", "isotope": "197Au", "quadrupole_coupling_size_MHz": 173, "highest_NQR_line_MHz": 95.2}, "Si": {"Vzz_1e21_V_per_m2": -1.47, "asymmetry": 0.0}}}, "structure": {"cell": {"a": 6.73, "c": 4.066}, "sites": [["Hf", "3f", 0.4132, 0, 0], ["Au", "1a", 0, 0, 0], ["Au", "3g", 0.7217, 0, 0.5], ["Si", "2d", "1/3", "2/3", 0.5]], "relaxed_in": "r²SCAN", "starting_structure": "a guess, made by putting other elements into another crystal's structure, and relaxing or resizing it with learned potentials"}, "ground_state": {"method": "r²SCAN", "program": "dft", "energy_above_hull_meV_per_atom": 52, "magnetic_order": "none"}, "notes_on_the_results": {"notes": ["By Löwdin's projections in the DFT code, Au1's d orbitals hold 9.55 electrons, and dxy + dx²−y² − (dxz + dyz)/2 − dz² is −0.07, with z along the axis of Vzz; Au2's d orbitals hold 9.52 electrons, and dxy + dx²−y² − (dxz + dyz)/2 − dz² is −0.03, with z along the axis of Vzz. These counts move charge from anions to cations, so they compare only between sites with like neighbours, and to about 0.03 electron. A positive imbalance makes Vzz more positive, but uneven p orbitals, which aren't counted, often outweigh it.", "The gradient at Au1 and Au2 is less sure than the known error says. Those of linear gold(I) were 11 to 38% too small, and those of square-planar gold(III) up to 1.9 mm/s off, most of all where the measured one is near zero.", "At Hf and Si, a coarser mesh of k-points may change the gradient by up to a quarter, or by 0.04 × 10²¹ V/m² where it is small.", "Where the asymmetry is near 1, Vzz's sign and axis say little."]}, "run_times": {"this_property": ["r²SCAN single point with electric field gradients (9 atoms, 2,880 k-points): 3.0 min on 4 vCPUs (Intel Xeon).", "r²SCAN single point with electric field gradients on a coarser k-mesh as a check (9 atoms, 1,600 k-points): 1.8 min on 4 vCPUs (Intel Xeon).", "r²SCAN single point (9 atoms, 768 k-points): 45 s on 4 vCPUs (AMD EPYC).", "Together these used 22 vCPU-minutes."]}}